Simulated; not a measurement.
{"formula": "Ta7Cr6", "space_group": "R-3m", "property": "magnetic ground state among collinear orders", "method": {"name": "r²SCAN", "program": "dft", "known_error": "On metals of V to Ni other than oxides and halides in our tests, it told rightly whether a magnet has a net moment or is an antiferromagnet in 82 of 96, made strong magnets' net moments 14% too large on average, and gave moments to 13 of 22 that have no magnetic order. Its competing phases and elements may have used any of our builds. Put on one zero, their energies agreed within 0.13 meV per atom in nine of ten, but about one magnetic run in fifty ended in another state."}, "notes": ["The moments are spins alone, and a site's is that within a sphere whose radius is about 0.4 of its atom's shortest bond.", "The values with spin–orbit coupling rest on a further run, with no atom moved and the spins started along c. All the others leave it out.", "The polarisation is averaged over about 0.1 eV.", "Moments that are too large can reverse the polarisation's sign, as they do in iron.", "r²SCAN puts the magnetic metals Cr, Fe and Co too low in energy beside many of their compounds, so one that has been made can seem unstable, most of all where that element is among its competing phases.", "In our tests r²SCAN made most magnetic metals' net moments too large, a few by over half. A weak moment can be several times too large, and even a large one may not be real."], "caution": "Some of these results are doubtful; see the notes after them.", "structure": {"cell": {"a": 4.954, "c": 27.966}, "sites": [["Ta", "3a", 0, 0, 0], ["Ta", "6c", 0, 0, 0.1674], ["Ta", "6c", 0, 0, 0.3515], ["Ta", "6c", 0, 0, 0.4531], ["Cr", "18h", 0.1628, 0.8372, 0.743]], "relaxed_in": "r²SCAN", "starting_structure": "a calculated one from the Open Quantum Materials Database"}, "values": {"magnetic_order": "ferrimagnetic", "kind_of_order_is_decided_in_this_method": false, "net_moment_μB_per_formula_unit": 0.23, "magnetisation_T": 0.014, "site_moments_μB": {"Cr": [0.88, 0.4, -1.14]}, "spin_polarisation_at_fermi_level_percent": 0, "with_spin_orbit": {"sizes_of_spin_moments_μB": {"Cr": {"from": 0.53, "to": 1.16}}, "net_spin_moment_μB_per_formula_unit": 0.34}, "without_it_on_the_same_k_points": {"sizes_of_spin_moments_μB": {"Cr": {"from": 0.53, "to": 1.17}}, "net_spin_moment_μB_per_formula_unit": 0.35}, "list_of_orders": [{"order": "the ground state's order (spins opposed in 2/3 of the Cr–Cr pairs at 2.41 Å, 1/3 at 4.52 Å and 2/3 at 5.06 Å)", "energy_meV_per_magnetic_atom": -3.8}, {"order": "spins opposed in 2/3 of the Cr–Cr pairs at 2.41 Å, 1/3 at 4.52 Å and all at 5.06 Å", "energy_meV_per_magnetic_atom": -3.7}, {"order": "spins opposed in 2/3 of the Cr–Cr pairs at 2.41 Å, 2/3 at 4.52 Å and none at 5.06 Å (0.4 to 0.7 μB on Cr)", "energy_meV_per_magnetic_atom": -1.9}, {"order": "no moments", "energy_meV_per_magnetic_atom": 0}]}, "ground_state": {"method": "r²SCAN", "program": "dft", "energy_above_hull_meV_per_atom": 84}, "notes_on_the_results": {"notes": ["Another order lies about as low in the rougher runs, and the net moment is small, so the kind of order isn't decided.", "By their coarse meshes of k-points, the list's energies can be several meV off.", "Spins are opposed in all of the Cr–Cr pairs at 2.42 Å and in all at 2.53 Å.", "This is the lowest state found from 20 collinear starts. The list's distances and energies, per magnetic atom, are from rougher runs with fewer k-points, on the structure relaxed from parallel spins. With the two compared states relaxed and with the full k-points, this state lies 6.1 meV per magnetic atom below the state without moments. The atoms that count as magnetic here are 2/3 of the Cr."]}}